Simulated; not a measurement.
{"formula": "K2CdUS4", "space_group": "P2/m", "property": "relaxed structure and formation energy", "method": {"name": "r²SCAN+rVV10", "program": "dft", "known_error": "On compounds of Pa to Cm in our tests, with or without rVV10, it missed over 50 measured formation enthalpies by 0.07 to 0.08 eV per atom and 147 volumes by 2.2% on average. Its competing phases and elements may have used any of our builds. Put on one zero, their energies agreed within 0.13 meV per atom in nine of ten, but about one magnetic run in fifty ended in another state."}, "notes": ["A learned potential took the relaxation's first steps, and DFT finished it. No distortion of lower symmetry was looked for, except any that an order of spins or orbitals brings, so the crystal may be unstable against one.", "The values with spin–orbit coupling rest on a further run, with no atom moved and the spins started along c. All the others leave it out. With Pa to Cm we haven't tested the coupling's effect on the formation energy against measurement, and it can differ much between functionals and between programs.", "The hull is built from a list of measured and predicted phases of these elements, in the same method. Most of those were relaxed by a learned potential and then loosely by DFT, which in a few left the potential's cell as it was.", "In our tests the cohesive energies of Th to Cm missed by up to 1 eV per atom.", "A label such as K1 counts that element's sites, in the structure's order.", "The formation energy is relative to bcc K, hcp Cd, α-U and orthorhombic S₈.", "Our list of phases has no other structure of this formula, so none was compared.", "A partly filled 5f shell has several states in r²SCAN, and a calculation can end in one that is up to 0.1 eV per atom above the lowest, with another gap and another ranking of the magnetic orders.", "The moments on uranium are the spins alone, without the orbital moment, which opposes the spin and is usually as large or larger. The real moments on uranium, and their order, may be quite different, or they may vanish.", "Uranium has no stable isotope, so this crystal is radioactive.", "Its two gaps alone don't show whether spin–orbit coupling has inverted the bands.", "With spin–orbit coupling a gap in r²SCAN+rVV10 is usually too narrow, unless the bands are inverted, so it needn't be nearer the real one than the gap without.", "r²SCAN+rVV10 can choose the wrong magnetic order, or give one to a crystal that really has none."], "caution": "Some of these results are doubtful; see the notes after them.", "values": {"formation_energy_eV_per_atom": -1.482, "energy_above_hull_meV_per_atom": 24, "cohesive_energy_eV_per_atom": 4.17, "band_gap_eV": 0.58, "gap_is_direct": false, "least_direct_gap_eV": 0.71, "density_g_per_cm3": 4.59, "volume_Å3_per_atom": 25.21, "magnetic_order": "ferromagnetic", "kind_of_order_is_decided_in_this_method": false, "net_moment_μB_per_formula_unit": 2.0, "formation_energy_with_spin_orbit_eV_per_atom": -1.482, "band_gap_with_spin_orbit_eV": 0.38, "dimensions_of_bonding": 3, "is_polar": false, "nearest_neighbours_Å": {"U–S": 2.69, "Cd–S": 2.75, "K–S": 3.1}, "neighbours": {"K1": "6 S (4 at 3.15 and 2 at 3.22 Å) [KS₆ octahedron, angles 79 to 101°]", "K2": "6 S (2 at 3.10 and 4 at 3.17 Å) [KS₆ octahedron, angles 77 to 103°]", "Cd": "6 S (4 at 2.75 and 2 at 2.81 Å) [CdS₆ octahedron, angles 84 to 96°]", "U": "6 S (2 at 2.69 and 4 at 2.75 Å) [US₆ octahedron, angles 84 to 96°]", "S1": "1 U at 2.69 Å, 2 Cd at 2.75 Å and 3 K (2 at 3.17 and 1 at 3.22 Å)", "S2": "2 U at 2.75 Å, 1 Cd at 2.81 Å and 3 K (1 at 3.10 and 2 at 3.15 Å)"}, "shortest_distances_of_other_pairs_Å": {"K–K": 3.96, "Cd–U": 3.96}, "lowest_mixture_of_other_formulas": [{"formula": "K2US3", "space_group": "C2/m", "share_of_atoms": 0.75, "formation_energy_eV_per_atom": -1.746, "structure_is_by_analogy": true}, {"formula": "CdS", "space_group": "P6_3mc", "share_of_atoms": 0.25, "formation_energy_eV_per_atom": -0.786, "structure_is_from": "the Materials Project"}], "energy_above_that_mixture_meV_per_atom": 24}, "structure": {"cell": {"a": 6.8, "b": 4.071, "c": 7.682, "beta": 108.54}, "sites": [["K", "1a", 0, 0, 0], ["K", "1e", 0.5, 0.5, 0], ["Cd", "1f", 0, 0.5, 0.5], ["U", "1g", 0.5, 0, 0.5], ["S", "2m", 0.2387, 0, 0.6996], ["S", "2n", 0.2721, 0.5, 0.2905]], "relaxed_in": "r²SCAN+rVV10", "before_relaxation": {"source": "a calculated one from the Alexandria database", "space_group": "P2/m", "cell": {"a": 6.991, "b": 4.05, "c": 7.77, "beta": 108.82}, "sites": [["K", "1a", 0, 0, 0], ["K", "1e", 0.5, 0.5, 0], ["Cd", "1f", 0, 0.5, 0.5], ["U", "1g", 0.5, 0, 0.5], ["S", "2m", 0.2382, 0, 0.6938], ["S", "2n", 0.2814, 0.5, 0.2917]]}}, "notes_on_the_results": {"notes": ["Another state ties with parallel spins, which are shown by convention.", "Through its 6 S, Cd shares edges with 2 Cd and 4 U. Through its 6 S, U shares edges with 4 Cd and 2 U. That count leaves out K.", "The magnetic order is undecided, since the lowest states are too close to rank with confidence.", "The band gap is indirect, from Γ to the zone-boundary point k = (0.5, 0.5, 0). Both edges of the gap belong to the majority spin. The least direct gap within one spin lies at the zone-boundary point k = (0.5, 0, −0.5). r²SCAN puts the filled 5f levels of uranium too high and the empty ones too low, so the real gap may be much wider than r²SCAN's. Here k is in the reciprocal axes of the conventional cell."]}, "run_times": {"relaxation_and_ground_state": ["The learned potential PET-OMat, first guess at the structure, which DFT may not use (8 atoms): 12 s on 4 vCPUs (AMD EPYC).", "r²SCAN+rVV10 single point, 6 runs (8 atoms): from 14 s (96 k-points, light settings) to 28 s (100 k-points, spin-polarised, light settings) on 4 vCPUs (Intel Xeon), summing to 2.4 min.", "r²SCAN+rVV10 single point, 17 runs (spin-polarised): from 8 s (16 atoms, 48 k-points, light settings) to 41 s (32 atoms, 30 k-points, light settings) on 16 vCPUs, summing to 5.2 min.", "r²SCAN+rVV10 relaxation, 2 runs (8 atoms, spin-polarised): 2.2 min (200 k-points, 6 steps) and 2.6 min (96 k-points, 8 steps) on 16 vCPUs (Intel Xeon).", "r²SCAN+rVV10 single point with band energies, 2 runs (8 atoms, 200 k-points, spin-polarised): 14 s (bands at 25 k-points) and 15 s (bands at 186 k-points) on 16 vCPUs.", "r²SCAN+rVV10 single point with band energies (8 atoms, 60 k-points, bands at 18 k-points, spin-polarised): 25 s on 4 vCPUs (Intel Xeon).", "r²SCAN+rVV10+SOC single point with band energies, 2 runs (8 atoms, 60 k-points): 16 s (bands at 18 k-points) and 16 s (with a search for the band edges over many further k-points) on 16 vCPUs (Intel Xeon).", "Together these used 3.1 vCPU-hours."]}}